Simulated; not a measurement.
{"formula": "Ca2CuO2Br2", "space_group": "I4/mmm", "property": "altermagnetism and spin splitting", "method": {"name": "r²SCAN+U+rVV10 (U = 3 eV on Cu)", "program": "dft", "known_error": "Its classing of a given order agreed with a second analysis for all 137 antiferromagnets in our tests, so it is as sure as the calculated order and structure."}, "notes": ["In the calculated order, spins are opposed in all of the Cu–Cu pairs at 3.86 Å and in none at 5.45 Å. The real crystal's pattern can be another.", "The remaining notes are on the crystal's structure and ground state.", "In our tests on ten oxides and oxychlorides of divalent Cu, the gap in r²SCAN with a U missed measured ones by 0.4 eV on average, and was from 1.0 too narrow to 0.4 too wide.", "r²SCAN+U+rVV10 can choose the wrong magnetic order, or give one to a crystal that really has none."], "values": {"is_altermagnet": false, "largest_spin_moment_within_a_sphere_μB": 0.59}, "structure": {"cell": {"a": 3.855, "c": 17.116}, "sites": [["Ca", "4e", 0, 0, 0.4101], ["Cu", "2a", 0, 0, 0], ["O", "4c", 0, 0.5, 0], ["Br", "4e", 0, 0, 0.1717]], "relaxed_in": "r²SCAN+U+rVV10 (U = 3 eV on Cu)", "starting_structure": "a measured one from the Crystallography Open Database"}, "ground_state": {"method": "r²SCAN+U+rVV10", "program": "dft", "energy_above_hull_meV_per_atom": 0, "magnetic_order": "antiferromagnetic"}, "notes_on_the_results": {"notes": ["It isn't an altermagnet, since a translation takes one spin's atoms to the other's, which makes the two spins' bands the same at every k-point. None of the orders that were searched is one."]}}